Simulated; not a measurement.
{"formula": "MgHf2Au2", "space_group": "P4/mbm", "property": "plasma frequency and Fermi velocity", "method": {"name": "r²SCAN", "program": "The DFT code and BoltzTraP2 26.3.1", "known_error": "In our tests on 28 metals, its plasma frequencies missed the measured ones by 13% in the median and were mostly too high, most of all in the magnets Fe and FeSn, at 1.7 and 2.6 times the measured."}, "notes": ["BoltzTraP2 interpolated the bands from 690 irreducible k-points. The sums over the Fermi surface are at 300 K, without spin–orbit coupling. The plasma frequency is Drude's, unscreened. All electrons are taken to have one mean free path λ, which isn't calculated. Correlations that make electrons heavier are left out."], "values": {"plasma_frequency_eV": 3.5, "rms_fermi_velocity_1e5_m_per_s": 4.24, "resistivity_times_mean_free_path_1e-16_ohm_m2": 17.9, "lowest_plasma_frequency_eV": 2.53, "highest_plasma_frequency_eV": 4.89, "resistivity_times_mean_free_path_along_best_axis_1e-16_ohm_m2": 9.58, "resistivity_times_mean_free_path_along_worst_axis_1e-16_ohm_m2": 31.5}, "structure": {"cell": {"a": 7.511, "c": 3.551}, "sites": [["Mg", "2a", 0, 0, 0], ["Hf", "4h", 0.1683, 0.6683, 0.5], ["Au", "4g", 0.3673, 0.8673, 0]], "relaxed_in": "r²SCAN", "starting_structure": "a calculated one from the Alexandria database"}, "ground_state": {"method": "r²SCAN", "program": "dft", "energy_above_hull_meV_per_atom": 59, "magnetic_order": "none"}, "notes_on_the_results": {"notes": ["The plasma frequency is 2.53 eV in the ab plane and 4.89 along c, with a root mean square of 3.50. On their own k-mesh, these sums have 0.52 states per eV and atom at the Fermi level.", "The resistivity times λ is 31.5 × 10⁻¹⁶ Ω m² in the ab plane and 9.58 along c, with a harmonic mean of 17.9."]}, "run_times": {"this_property": ["r²SCAN single point with band energies (10 atoms, 216 k-points, bands at 48 k-points): 35 s on 4 vCPUs (Intel Xeon).", "r²SCAN single point with band energies, 6 runs (10 atoms, 216 k-points): from 14 s to 48 s (both of those: bands at 320 k-points) on 16 vCPUs, summing to 2.9 min.", "BoltzTraP2, band interpolation and Boltzmann transport, 4 runs (10 atoms): from 4 s (7 bands, 48 irreducible k-points) to 5 s (8 bands, 690 irreducible k-points) on 4 vCPUs (AMD EPYC), summing to 18 s.", "Together these used 49 vCPU-minutes."]}}